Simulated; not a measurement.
{"formula": "NpSb2O6", "space_group": "C2/m", "property": "relaxed structure and formation energy", "method": {"name": "r²SCAN+rVV10", "program": "dft", "known_error": "On compounds of Pa to Cm in our tests, with or without rVV10, it missed over 50 measured formation enthalpies by 0.07 to 0.08 eV per atom and 147 volumes by 2.2% on average."}, "notes": ["A learned potential took the relaxation's first steps, and DFT finished it. No distortion of lower symmetry was looked for, except any that an order of spins or orbitals brings, so the crystal may be unstable against one.", "The values with spin–orbit coupling rest on a further run, with no atom moved and the spins started along c. All the others leave it out. With Pa to Cm we haven't tested the coupling's effect on the formation energy against measurement, and it can differ much between functionals and between programs.", "The hull is built from a list of measured and predicted phases of these elements, in the same method. Most of those were relaxed by a learned potential and then loosely by DFT, which in a few left the potential's cell as it was.", "In our tests the cohesive energies of Th to Cm missed by up to 1 eV per atom.", "A label such as O1 counts that element's sites, in the structure's order.", "The formation energy is relative to α-Np, rhombohedral Sb and O₂ molecules.", "Our list of phases has no other structure of this formula, so none was compared.", "A partly filled 5f shell has several states in r²SCAN, and a calculation can end in one that is up to 0.1 eV per atom above the lowest, with another gap and another ranking of the magnetic orders.", "The moments on neptunium are the spins alone, without the orbital moment, which opposes the spin and is usually as large or larger. The real moments on neptunium, and their order, may be quite different, or they may vanish.", "Neptunium has no stable isotope, so this crystal is radioactive.", "Its gap is called direct or indirect in the zone of the magnetic cell, which is twice as large as the crystal's primitive cell and folds its bands. r²SCAN puts the filled 5f levels of neptunium too high and the empty ones too low, so the real gap may be much wider than r²SCAN's, as it was by 1.5 to 2 eV in our tests of three dioxides.", "With spin–orbit coupling a gap in r²SCAN+rVV10 is usually too narrow, so it needn't be nearer the real one than the gap without.", "r²SCAN+rVV10 can choose the wrong magnetic order, or give one to a crystal that really has none."], "caution": "Some of these results are doubtful; see the notes after them.", "structure": {"cell": {"a": 13.648, "b": 3.953, "c": 5.055, "beta": 104.21}, "sites": [["Np", "2a", 0, 0, 0], ["Sb", "4i", 0.3092, 0, 0.2633], ["O", "4i", 0.0815, 0, 0.3368], ["O", "4i", 0.1971, 0, 0.9032], ["O", "4i", 0.4308, 0, 0.123]], "relaxed_in": "r²SCAN+rVV10", "before_relaxation": {"source": "a guess, made by putting other elements into another crystal's structure, and relaxing or resizing it with learned potentials", "space_group": "C2/m", "cell": {"a": 13.752, "b": 3.957, "c": 5.302, "beta": 104.37}, "sites": [["Np", "2a", 0, 0, 0], ["Sb", "4i", 0.3091, 0, 0.2506], ["O", "4i", 0.0816, 0, 0.3243], ["O", "4i", 0.1985, 0, 0.9054], ["O", "4i", 0.4291, 0, 0.1128]]}}, "values": {"formation_energy_eV_per_atom": -2.16, "energy_above_hull_meV_per_atom": 123, "cohesive_energy_eV_per_atom": 5.23, "band_gap_eV": 0.9, "gap_is_direct": false, "least_direct_gap_eV": 0.91, "density_g_per_cm3": 7.24, "volume_Å3_per_atom": 14.69, "magnetic_order": "antiferromagnetic", "kind_of_order_is_decided_in_this_method": false, "net_moment_μB_per_formula_unit": 0.0, "formation_energy_with_spin_orbit_eV_per_atom": -2.166, "band_gap_with_spin_orbit_eV": 0.72, "dimensions_of_bonding": 2, "is_polar": false, "nearest_neighbours_Å": {"Np–O": 1.79, "Sb–O": 1.96}, "neighbours": {"Np": "8 O (2 at 1.79, 4 at 2.34 and 2 at 2.85 Å, the nearest two 180° apart)", "Sb": "4 O (1 at 1.96, 1 at 2.07 and 2 at 2.14 Å) [SbO₄, all to one side, with angles of 73, 79, 101 and 135°]", "O1": "1 Np at 1.79 Å", "O2": "3 Sb (1 at 2.07 and 2 at 2.14 Å) and 1 Np at 2.85 Å", "O3": "1 Sb at 1.96 Å and 2 Np at 2.34 Å"}, "shortest_distances_of_other_pairs_Å": {"Sb–Sb": 3.39, "Np–Sb": 3.76, "Np–Np": 3.95}, "lowest_mixture_of_other_formulas": [{"formula": "SbO2", "space_group": "C2/c", "share_of_atoms": 0.667, "formation_energy_eV_per_atom": -1.571, "structure_is_from": "the Materials Project"}, {"formula": "NpO2", "space_group": "Fm-3m", "share_of_atoms": 0.333, "formation_energy_eV_per_atom": -3.705, "structure_is_from": "the Materials Project"}], "energy_above_that_mixture_meV_per_atom": 123}, "notes_on_the_results": {"notes": ["The lowest orders that were compared lie within 1 meV per magnetic atom of each other, so in this method the crystal would order only below about 10 K, if at all, unless other pairs of spins couple more strongly.", "Through its 8 O, Np shares edges with 2 Np and 4 Sb, and corners with 2 Sb. Through its 4 O, Sb shares edges with 2 Np and 2 Sb, and corners with 1 Np and 2 Sb (Sb–O–Sb 135°).", "The strongest bonds, judged by their lengths, form layers, and the shortest contact between those is O–O at 2.91 Å.", "The relaxed crystal is itself among the listed phases, one built by analogy with a form of USb₂O₆.", "The magnetic order is undecided, since the lowest states are too close to rank with confidence.", "The gap depends on the order: in r²SCAN+rVV10 and on the same k-points, another state, with a net moment of 1.0 μB per formula unit, has a gap that is 0.22 eV narrower."]}, "run_times": {"relaxation_and_ground_state": ["The learned potential PET-OMat, first guess at the structure, which DFT may not use (9 atoms): 12 s on 4 vCPUs (AMD EPYC).", "r²SCAN+rVV10 single point, 6 runs (9 atoms): from 12 s (100 k-points, light settings) to 29 s (72 k-points, spin-polarised) on 4 vCPUs (AMD EPYC), summing to 2.3 min.", "r²SCAN+rVV10 single point, 12 runs (spin-polarised): from 11 s (18 atoms, 50 k-points, light settings) to 32 s (18 atoms, 60 k-points, light settings) on 16 vCPUs, summing to 4.0 min.", "r²SCAN+rVV10 relaxation, 4 runs (spin-polarised): from 30 s (9 atoms, 336 k-points, 2 steps) to 2.4 min (9 atoms, 144 k-points, 15 steps) on 16 vCPUs, summing to 5.6 min.", "r²SCAN+rVV10 single point with band energies, 3 runs (18 atoms, spin-polarised): from 2.0 min (48 k-points, bands at 15 k-points) to 4.3 min (168 k-points, bands at 281 k-points) on 16 vCPUs (AMD EPYC), summing to 9.8 min.", "r²SCAN+rVV10+SOC single point with band energies, 2 runs (18 atoms, 48 k-points): 3.2 min (bands at 15 k-points) and 12 min (with a search for the band edges over many further k-points) on 16 vCPUs (AMD EPYC).", "Together these used 9.5 vCPU-hours."]}}